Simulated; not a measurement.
{"formula": "AuClF2", "space_group": "Pnna", "property": "band gap", "method": {"name": "HSE06, without phonons or spin–orbit coupling, but for the values that name the coupling", "program": "dft", "known_error": "In our one test on a compound with trivalent Cu, Ag or Au, the mixed-valent AgO, HSE06's gap was a few tenths of an eV narrower than the measured one, though it often overstates other metals' gaps between d levels."}, "notes": ["If this gap lies between the filled and the empty d levels of Au, excitations within that shell can absorb light far below it.", "The change that spin–orbit coupling makes to the gap is from HSE06 made self-consistent with it."], "values": {"band_gap_eV": 3.4, "gap_type": "direct", "valence_top_at": "Γ", "conduction_bottom_at": "Γ", "least_direct_gap_eV": 3.4, "band_gap_with_spin_orbit_eV": 3.41, "least_direct_gap_with_spin_orbit_eV": 3.41}, "structure": {"cell": {"a": 7.256, "b": 4.159, "c": 9.306}, "sites": [["Au", "4c", 0.25, 0, 0.0829], ["Cl", "4d", 0.0675, 0.25, 0.25], ["F", "8e", 0.117, 0.2256, 0.9343]], "relaxed_in": "r²SCAN+rVV10", "starting_structure": "a calculated one from the Open Quantum Materials Database"}, "ground_state": {"method": "r²SCAN+rVV10", "program": "dft", "energy_above_hull_meV_per_atom": 0, "band_gap_eV": 2.07, "band_gap_with_spin_orbit_eV": 2.06, "magnetic_order": "none"}, "notes_on_the_results": {"notes": ["In hindsight, the test on AgO probably shows no error of HSE06's."]}, "run_times": {"this_property": ["HSE06 single point with band energies (16 atoms, 32 k-points, bands at 1 k-point): 35 s on 16 vCPUs (Intel Xeon).", "HSE06 single point (16 atoms, 16 k-points): 11 s on 16 vCPUs (Intel Xeon).", "HSE06+SOC single point (16 atoms, 16 k-points): 3.6 min on 16 vCPUs (Intel Xeon).", "Together these used 70 vCPU-minutes."]}}